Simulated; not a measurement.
{"formula": "Mg2PtIn", "space_group": "P6_3/mmc", "property": "Bader charges", "method": {"name": "r²SCAN, with Bader's analysis of the density", "program": "our DFT code", "known_error": "In our tests on over 100 crystals, our DFT code's and VASP's mean charges of an element differed by 0.01 e in the median, and by about 0.3 e at most, in perchlorates, where our DFT code's match a calculation with all the electrons."}, "notes": ["A Bader charge is not an oxidation state: in a salt it's usually smaller, and in an alloy it also counts how the atoms share the space.", "Our own script averages the atoms' charges, and gives any maximum of the density on a bond between two like atoms of a non-metal or metalloid to those atoms.", "Electrons between the atoms, as in an electride, count as an atom's unless the density has a maximum there.", "The values leave out spin–orbit coupling."], "structure": {"cell": {"a": 4.627, "c": 8.45}, "sites": [["Mg", "4f", "1/3", "2/3", 0.5773], ["Pt", "2c", "1/3", "2/3", 0.25], ["In", "2b", 0, 0, 0.25]], "relaxed_in": "r²SCAN", "starting_structure": "a calculated one, made by putting other elements into a structure from the Materials Project or the Crystallography Open Database and relaxing it with the learned potential PET-OMat"}, "values": {"mean_charges_e": {"Mg": 1.53, "Pt": -3.04, "In": -0.01}, "mean_basin_volumes_Å3": {"Mg": 6.9, "Pt": 39.9, "In": 24.7}}, "ground_state": {"method": "r²SCAN", "program": "our DFT code", "energy_above_hull_meV_per_atom": 0, "magnetic_order": "none"}, "run_times": {"this_property": ["Our DFT code, r²SCAN single point with Bader charges (8 atoms, 726 k-points): 27 s on 4 vCPUs (Intel Xeon)."]}}